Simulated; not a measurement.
{"formula": "RbMnI2Cl", "space_group": "P4/mmm", "property": "effective masses", "method": {"name": "r²SCAN+U+rVV10 without spin–orbit coupling or phonons, as the bare bands' conductivity masses, averaged over each edge's carriers at 300 K", "program": "The DFT code and BoltzTraP2 26.3.1", "known_error": "We have no test on magnets, whose masses depend strongly on the functional and the U."}, "notes": ["A carrier's mass is the harmonic mean over directions.", "The distance to the next band is the least at one k-point, among the states within 0.1 eV of the edge.", "Spin–orbit coupling on its heavy atoms can change the masses markedly.", "The moments are held in their order, which a real crystal may have lost at 300 K. Another order, even of nearly the same energy, can halve or double a heavy mass.", "These masses can depend strongly on the U, and with the same U two codes differed by a quarter in one of our tests. Real carriers in such a crystal may hop as small polarons, which are left out.", "The remaining notes are on the crystal's structure and ground state.", "In our tests on five chlorides and bromides, the gap in r²SCAN with a U was up to 1.5 eV too narrow.", "With spin–orbit coupling a gap in r²SCAN+U+rVV10 is usually too narrow, so it needn't be nearer the real one than the gap without.", "r²SCAN+U+rVV10 can choose the wrong magnetic order, or give one to a crystal that really has none."], "structure": {"cell": {"a": 5.866, "c": 4.931}, "sites": [["Rb", "1a", 0, 0, 0], ["Mn", "1d", 0.5, 0.5, 0.5], ["I", "2e", 0, 0.5, 0.5], ["Cl", "1c", 0.5, 0.5, 0]], "relaxed_in": "r²SCAN+U+rVV10 (U = 1.7 eV on Mn)", "starting_structure": "a calculated one from the Alexandria database"}, "values": {"electron_mass_mₑ": 0.31, "electron_masses_by_direction_mₑ": {"in the ab plane": 0.28, "along c": 0.4}, "electron_density_of_states_mass_mₑ": 0.31, "effective_density_of_conduction_states_at_300_K_per_cm3": 4.3e+18, "distance_to_the_next_conduction_band_of_its_spin_eV": 0.75, "hole_mass_mₑ": 0.95, "hole_masses_by_direction_mₑ": {"in the ab plane": 0.65, "along c": 11}, "hole_density_of_states_mass_mₑ": 1.4, "effective_density_of_valence_states_at_300_K_per_cm3": 4.3e+19, "distance_to_the_next_valence_band_of_its_spin_eV": 0.24}, "ground_state": {"method": "r²SCAN+U+rVV10", "program": "dft", "energy_above_hull_meV_per_atom": 39, "magnetic_order": "antiferromagnetic"}, "notes_on_the_results": {"notes": ["The magnetic cell is twice as large as the crystal's primitive cell. That folds the bands, so the next band can be the same one, brought from another wavevector."]}, "run_times": {"this_property": ["r²SCAN+U+rVV10 single point with band energies, 6 runs (10 atoms, 5×5×5 k-mesh, spin-polarised): from 17 s (bands at 27 k-points) to 73 s (bands at 320 k-points) on 16 vCPUs, summing to 3.9 min.", "BoltzTraP2, band interpolation and Boltzmann transport (10 atoms, 16 bands, 424 irreducible k-points): 14 s on 4 vCPUs (Intel Xeon).", "Together these used 63 vCPU-minutes."]}}